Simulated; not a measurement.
{"step": "hfac* + CH3OH* → Hhfac* + CH3O*", "abbreviations": {"Hhfac": "hexafluoroacetylacetone (enol), C5H2O2F6", "hfac": "hexafluoroacetylacetonate, C5HO2F6"}, "face": "Rh(111)", "about": "Part of a network of reactions for the thermal atomic layer deposition of Rh on itself. The slab was cut from the crystal at rev-vdW-DF2's lattice (a = 3.811 Å), and is 6.6 Å thick, with its lowest 50% of atoms held. In rev-vdW-DF2's tests of this slab with Cl, CO and an adatom, a finer k-mesh than the energies' moved an energy of adsorption by up to 0.01 eV (0.6%), a wider cell (where the site was the same) by 0.04 eV (2.1%), and more held layers by 0.06 eV (3.0%), where the percentages are of those energies' mean size. The clean slab has no moment in rev-vdW-DF2, but r²SCAN+rVV10 has a magnetic state that is 3 meV an atom lower, which isn't used.", "method": "Plane-wave PAW DFT in our DFT code. rev-vdW-DF2 made the structures and vibrations, from starts that learned potentials proposed, and r²SCAN+rVV10, optB88-vdW and RPBE are single points on those structures. optB88-vdW is close kin to rev-vdW-DF2, so their agreement shows little, and RPBE has no dispersion, so it binds large fragments too weakly. A star marks what is adsorbed. Each fragment is alone in its cell on a clean face, where a film that grows is crowded and rough. Energies are electronic, with no zero-point energy unless they say so. The slab is Rh100, with its lowest 50 atoms held, in a cell of 1.57 nm² by 25 Å, with a dipole correction. Its k-mesh is 2×2 shifted for structures and 3×3 for energies, which are extrapolated from a Gaussian smearing of 0.2 eV. Each energy had a search for lower electronic states. rev-vdW-DF2's also tested for a magnet, and the other methods have spin only where it found one. Wavenumbers are with the slab held still, so by the reduced mass the stretch of a bond to one of its atoms is too low, by up to about half where that atom is much the lighter. Reactants and products are each at their lowest found, and apart, from runs that aren't among those timed here. Atoms count as bonded within 1.22 times the sum of their covalent radii plus 0.1 Å, and hollows of different stacking aren't told apart.", "search": "The learned potential PET-MAD began 18 scans and 40 guesses with the bonds half made, and refined the lowest, which it also tried at 24 other places. Another learned potential climbed from 32 copies of the lowest tops. DFT tried 3 of the lowest paths, and a lower one may exist. Moves between sites and conformers are taken to be faster than the step. One calculator jumped between all these structures, which is the likely cause of any warning on its trajectory's energy.", "known_errors": ["Against 15 barriers of small molecules on Ru, Rh, Ir and NiAl, derived from measurements (three are those of functionals that match molecular beams, one of them RPBE), the mean absolute error was 0.41 eV (46% of the mean size) in rev-vdW-DF2, 0.50 (55%) in r²SCAN+rVV10, 0.35 (39%) in optB88-vdW and 0.16 (18%) in RPBE. On average rev-vdW-DF2 put the 7 from the gas 0.56 eV (77%) too low, the 5 splittings on the surface 0.29 eV (31%) too low and the 3 recombinations 0.28 eV (22%) too high. In rev-vdW-DF2, 29 differences between them of over 0.2 eV (0.87 on average) were 58% off, and 86% had the right sign. So rev-vdW-DF2 missed our pass mark (0.2 eV and 25%, with differences under 50% off and 85% right in sign). RPBE met it. Trends between faces are barely tested. No measured case had a halogen, a precursor or a large ligand, or was on Mo or a silicide.", "A random 162 steps were searched again on PET-MAD alone, about three times as hard and from another seed. In rev-vdW-DF2 its top was over 0.1 eV lower (about 14% of a typical barrier) in 24, and that much higher in 11. Only 10 of the lower ones were converged saddles that lead to the products, and those were at most 0.5 eV lower.", "As a test of the program alone, VASP made r²SCAN+rVV10 single points on the same structures for 1099 steps of smaller fragments without spin. Its barriers differed from our DFT code's by a mean 0.004 eV (0.6% of their mean size), and by at most 0.03."], "outcome": "In DFT a rough band between a minimum of the reactants and one of the products showed no saddle above both, so the top is the highest minimum on it.", "top_above_the_reactants_eV": {"rev-vdW-DF2": 0.11, "r²SCAN+rVV10": 0.11, "optB88-vdW": 0.13, "RPBE": 0.35, "range": "0.24 eV, 137% of their mean size (0.02 eV without RPBE)"}, "reaction_energy_eV": {"rev-vdW-DF2": -0.13, "r²SCAN+rVV10": -0.16, "optB88-vdW": -0.1, "RPBE": 0.05, "range": "0.21 eV, 191% of their mean size (0.06 eV without RPBE)", "signs": "differ, but only by RPBE's"}, "rates": {"about": "By transition-state theory, at kT/h over the highest in free energy of the top and the two sides, with no tunnelling, diffusion or count of equivalent paths. Where two fragments meet, a constant is per site, and is to be multiplied by both coverages. The adsorbate's atoms vibrate harmonically on a rigid slab, with imaginary modes and those under 50 cm⁻¹ raised to that, which understates the entropy of what is loosely bound.", "°C": [200, 300, 400], "forward": {"rev-vdW-DF2_zero_point_change_to_the_top_eV": -0.05, "rev-vdW-DF2_prefactor_over_the_top_at_300_°C_per_s": "1.3e+12", "log10_rate_constant_per_s": {"rev-vdW-DF2": [11.4, 11.5, 11.6], "r²SCAN+rVV10": [11.5, 11.6, 11.7], "optB88-vdW": [11.2, 11.4, 11.6], "RPBE": [8.9, 9.5, 9.9], "range": [2.6, 2.1, 1.8], "range_without_RPBE": [0.3, 0.2, 0.1]}}, "backward": {"rev-vdW-DF2_zero_point_change_to_the_top_eV": -0.06, "rev-vdW-DF2_prefactor_over_the_top_at_300_°C_per_s": "1.3e+13", "log10_rate_constant_per_s": {"rev-vdW-DF2": [11.1, 11.5, 11.8], "r²SCAN+rVV10": [10.8, 11.3, 11.7], "optB88-vdW": [11.3, 11.7, 12.0], "RPBE": [10.5, 11.0, 11.4], "range": [0.8, 0.7, 0.6], "range_without_RPBE": [0.5, 0.4, 0.3]}}}, "in_rev-vdW-DF2": {"apart": {"hfac*": "O to 1 Rh; C to 1 Rh (×3); O to 2 Rh", "CH3OH*": "O to 1 Rh", "CH3O*": "O to 3 Rh", "Hhfac*": "O to 1 Rh; C to 1 Rh (×3)"}, "along_the_path": {"before": {"eV_against_the_top_on_the_structures_mesh": -0.52, "parting_O19–H20_Å": 1.0, "forming_O6–H20_Å": 1.67, "bonded": "O to 1 Rh (×3); C to 1 Rh (×3)"}, "top": {"eV_against_the_top_on_the_structures_mesh": 0.0, "parting_O19–H20_Å": 2.19, "forming_O6–H20_Å": 1.0, "bonded": "O to 1 Rh (×3); C to 1 Rh (×3)"}, "after": {"eV_against_the_top_on_the_structures_mesh": 0.0, "parting_O19–H20_Å": 2.19, "forming_O6–H20_Å": 1.0, "bonded": "O to 1 Rh (×3); C to 1 Rh (×3)"}}, "at_the_top": {"bonds_to_the_slab_Å": {"O1–Rh(s)": [2.06], "C2–Rh(s)": [2.15], "C3–Rh(s)": [2.17], "C5–Rh(s)": [2.11], "O6–Rh(s)": [2.35], "O19–Rh(s)": [1.98]}, "own_bonds_Å": {"O1–C2": 1.36, "C2–C3": 1.48, "C3–C5": 1.44, "C5–O6": 1.4, "C5–C7": 1.52, "C7–F8": 1.35, "C7–F9": 1.36, "C7–F10": 1.35, "C2–C11": 1.53, "C11–F12": 1.36, "C11–F13": 1.35, "C11–F14": 1.36, "C15–H18": 1.14, "C15–O19": 1.39}, "bader_charge_e": -1.08, "bader_charges_e": {"O1": -0.99, "C2": 0.54, "C3": -0.07, "C5": 0.44, "O6": -1.04, "C7": 1.75, "F8": -0.61, "F9": -0.63, "F10": -0.64, "C11": 1.74, "F12": -0.61, "F13": -0.64, "F14": -0.64, "C15": 0.54, "O19": -0.94}, "work_function_eV": {"clean": 5.42, "with_it": 5.45}, "d_band_centre_of_the_bonded_atoms_when_clean_eV": -1.77, "largest_move_of_a_slab_atom_Å": 0.2, "wavenumbers_cm-1": "47 56 58 62 70 75 78 89 106 138 185 197 200 219 239 247 292 294 297 318 372 414 430 439 460 486 509 548 559 597 649 684 715 757 793 835 886 946 981 991 1052 1066 1073 1085 1094 1095 1131 1165 1186 1225 1257 1320 1367 1393 1397 2432 2805 2924 3055 3117", "structure_Å": "O1 0.00 0.00 1.97; C2 -0.22 -1.34 2.07; C3 1.00 -2.16 2.15; H4 0.88 -3.17 2.56; C5 2.33 -1.62 2.19; O6 2.64 -0.25 2.27; C7 3.35 -2.37 3.05; F8 3.16 -2.05 4.35; F9 4.63 -2.04 2.75; F10 3.22 -3.71 2.94; C11 -1.26 -1.66 3.15; F12 -0.79 -1.28 4.37; F13 -2.43 -0.99 2.95; F14 -1.54 -2.98 3.22; C15 0.54 2.99 2.62; H16 0.45 2.67 3.67; H17 0.52 4.10 2.56; H18 -0.41 2.61 2.11; O19 1.69 2.45 2.06; H20 1.78 0.27 2.33; Rh(s) 0.45 0.29 -0.01; Rh(s) -0.83 -2.05 0.13; Rh(s) 1.92 -2.13 0.19; Rh(s) 3.23 0.25 0.06; Rh(s) 1.87 2.61 0.09"}}, "notes": ["Whatever has over nine atoms other than H is in a wider cell than the rest. Each energy is taken against its own cell's clean slab.", "Another path has a saddle in rev-vdW-DF2, at +0.05 eV from this top."], "notes_on_the_results": {"doubts": ["The minimum just before the top, with the reactants side by side, lies 0.41 eV below them apart, so the barrier from there is that much higher."]}, "run_times": ["a search for a fragment's poses with the learned potential PET-MAD (114 atoms): 926 s on 16 vCPUs (AMD EPYC).", "a search for a step's saddles with the learned potential PET-MAD (120 atoms): 2,261 s on 16 vCPUs (Intel Xeon).", "rev-vdW-DF2 search for a saddle and its ends in our DFT code, with the learned potential PET-MAD choosing the steps, 2 runs (120 atoms): 1,243 to 2,699 s each on 16 vCPUs (AMD EPYC, Intel Xeon).", "rev-vdW-DF2 relaxation of a slab in our DFT code (100 atoms): 59 s on 16 vCPUs (AMD EPYC).", "rev-vdW-DF2 single point on a slab in our DFT code, with a search for lower electronic states, 3 runs (100 to 120 atoms): 37 to 1,317 s each on 16 vCPUs (AMD EPYC).", "r²SCAN+rVV10 single point on a slab in our DFT code, with a search for lower electronic states, 2 runs (100 to 120 atoms): 352 to 482 s each on 16 vCPUs (AMD EPYC).", "optB88-vdW single point on a slab in our DFT code, with a search for lower electronic states, 2 runs (100 to 120 atoms): 75 to 268 s each on 16 vCPUs (AMD EPYC).", "RPBE single point on a slab in our DFT code, with a search for lower electronic states, 2 runs (100 to 120 atoms): 57 to 93 s each on 16 vCPUs (AMD EPYC).", "searches for saddles and their ends with a learned potential, and not DFT (120 atoms): 37 s on one shared H100.", "rev-vdW-DF2 force constants of an adsorbate by finite differences in our DFT code, 4 runs (120 atoms): 2,107 to 3,575 s each on 16 vCPUs (Intel Xeon)."]}